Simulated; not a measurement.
{"formula": "Nb4W2Ge3C3", "space_group": "C2/c", "property": "plasma frequency and Fermi velocity", "method": {"name": "r²SCAN", "program": "The DFT code and BoltzTraP2 26.3.1", "known_error": "In our tests on 28 metals, its plasma frequencies missed the measured ones by 13% in the median and were mostly too high, most of all in the magnets Fe and FeSn, at 1.7 and 2.6 times the measured."}, "notes": ["BoltzTraP2 interpolated the bands from 3655 irreducible k-points. The sums over the Fermi surface are at 300 K, without spin–orbit coupling. The plasma frequency is Drude's, unscreened. All electrons are taken to have one mean free path λ, which isn't calculated. Correlations that make electrons heavier are left out."], "structure": {"cell": {"a": 9.68, "b": 5.597, "c": 12.773, "beta": 104.61}, "sites": [["Nb", "8f", 0.1152, 0.0813, 0.0972], ["Nb", "8f", 0.2168, 0.0851, 0.4027], ["W", "8f", 0.0579, 0.4148, 0.917], ["Ge", "4e", 0, 0.8912, 0.25], ["Ge", "8f", 0.1547, 0.429, 0.2507], ["C", "4c", 0.25, 0.25, 0], ["C", "8f", 0.0842, 0.2476, 0.4999]], "relaxed_in": "r²SCAN", "starting_structure": "a calculated one from the Open Quantum Materials Database"}, "values": {"plasma_frequency_eV": 3.57, "rms_fermi_velocity_1e5_m_per_s": 3.81, "resistivity_times_mean_free_path_1e-16_ohm_m2": 15.8, "lowest_plasma_frequency_eV": 3.28, "highest_plasma_frequency_eV": 3.77, "resistivity_times_mean_free_path_along_best_axis_1e-16_ohm_m2": 14.3, "resistivity_times_mean_free_path_along_worst_axis_1e-16_ohm_m2": 18.4}, "ground_state": {"method": "r²SCAN", "program": "dft", "energy_above_hull_meV_per_atom": 60, "magnetic_order": "none"}, "notes_on_the_results": {"notes": ["The plasma frequency is 3.77 eV at 2° from the normal to the bc plane, 3.65 along b and 3.28 at 2° from c, with a root mean square of 3.57. On their own k-mesh, these sums have 0.47 states per eV and atom at the Fermi level.", "The resistivity times λ is 14.3 × 10⁻¹⁶ Ω m² at 4° from the normal to the bc plane, 15.2 along b and 18.4 at 4° from c, with a harmonic mean of 15.8."]}, "run_times": {"this_property": ["r²SCAN single point with band energies, 13 runs (24 atoms, 144 k-points): from 49 s (bands at 70 k-points) to 2.8 min (bands at 914 k-points) on 16 vCPUs, summing to 24 min.", "BoltzTraP2, band interpolation and Boltzmann transport, 4 runs (24 atoms, 11 bands): from 3 s (70 irreducible k-points) to 7 s (1,248 irreducible k-points) on 4 vCPUs (AMD EPYC), summing to 19 s.", "BoltzTraP2, band interpolation and Boltzmann transport (24 atoms, 11 bands, 3,655 irreducible k-points): 34 s on 32 vCPUs (Intel Xeon).", "Together these used 6.6 vCPU-hours."]}}